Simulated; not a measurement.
{"material": "amorphous Ge₄₂Sb₂₄Se₂₃Te₁₁", "nominal_atomic_percent": {"Ge": 42.0, "Sb": 24.0, "Se": 23.0, "Te": 11.0}, "how_its_cells_were_made": "A learned potential (a NEP) cooled 6 melts of about 100 atoms (starting temperature 1200 K) at 0.7 K/ps, under 0.3 GPa, and another, PET-MAD, annealed them. VASP, in r²SCAN+rVV10 without spin, then relaxed each glass's atoms and volume at 0 K. The melts were cooled under a load, which was chosen to bring six trial glasses near their measured densities. So fast a quench leaves more disorder than a real glass has, and the composition may really crystallise or unmix.", "cell": "Number 3 of 6. One cell's values scatter about the glass's.", "atoms_in_the_cell": {"Ge": 42, "Sb": 24, "Se": 23, "Te": 11}, "structure": {"method": "A learned potential's quench, last relaxed in r²SCAN+rVV10 by our DFT code.", "cubic_cell_side_angstrom": 14.195, "positions_angstrom": {"Ge": [[13.13, 11.55, 3.57], [7.47, 4.67, 12.15], [10.39, 12.26, 11.82], [13.9, 4.23, 1.66], [1.1, 12.68, 2.8], [3.31, 9.31, 12.47], [1.28, 6.91, 0.55], [3.41, 4.46, 13.19], [11.99, 6.49, 6.49], [13.35, 11.56, 9.53], [13.57, 2.81, 13.84], [12.74, 1.2, 2.75], [6.2, 3.94, 3.9], [2.14, 10.27, 0.19], [2.14, 13.53, 12.9], [12.27, 3.12, 10.41], [0.06, 12.28, 7.39], [8.79, 3.47, 10.27], [13.16, 0.06, 6.44], [5.81, 3.8, 1.34], [10.25, 5.04, 7.41], [9.21, 9.4, 7.64], [11.1, 12.75, 9.49], [5.05, 1.86, 11.14], [10.92, 11.76, 0.13], [0.11, 3.55, 8.43], [8.2, 9.26, 1.69], [1.81, 0.16, 8.63], [2.68, 12.5, 0.93], [11.61, 8.77, 7.36], [2.27, 11.59, 6.55], [3.47, 5.33, 5.67], [0.82, 11.85, 11.44], [5.51, 2.09, 7.75], [9.47, 1.48, 4.8], [9.05, 11.84, 8.23], [6.77, 6.8, 13.25], [5.7, 0.83, 13.38], [0.1, 5.78, 7.14], [4.05, 6.18, 7.99], [5.84, 9.05, 12.34], [3.43, 1.98, 9.23]], "Sb": [[5.7, 11.33, 3.71], [1.58, 1.93, 12.57], [5.58, 0.17, 5.75], [6.8, 12.25, 9.75], [9.37, 2.46, 7.38], [13.4, 10.17, 5.89], [8.53, 8.03, 9.86], [8.66, 11.45, 3.81], [8.31, 13.38, 6.03], [13.86, 10.42, 13.36], [11.61, 1.01, 8.41], [8.15, 5.52, 5.79], [13.26, 7.86, 3.3], [7.84, 10.46, 13.4], [1.27, 7.82, 8.53], [12.55, 3.61, 3.87], [11.34, 1.49, 0.46], [12.97, 8.91, 9.64], [11.6, 13.64, 4.34], [1.93, 9.03, 5.95], [10.1, 9.46, 11.91], [7.86, 8.42, 5.55], [5.07, 8.37, 6.32], [7.91, 13.08, 12.28]], "Se": [[1.15, 5.6, 5.0], [12.06, 9.89, 2.2], [4.0, 3.18, 4.75], [2.01, 4.98, 1.72], [11.1, 6.77, 4.27], [4.7, 6.81, 4.25], [5.2, 4.38, 11.29], [13.22, 4.57, 12.29], [7.16, 1.6, 3.8], [6.93, 1.29, 9.63], [4.94, 6.0, 0.51], [2.65, 10.5, 10.5], [4.35, 13.23, 12.06], [6.17, 9.57, 9.96], [0.88, 0.87, 2.59], [7.67, 3.25, 14.1], [2.37, 4.12, 9.31], [3.99, 2.35, 0.45], [8.62, 7.16, 0.53], [2.7, 12.83, 4.6], [2.05, 8.67, 1.97], [13.19, 12.74, 0.28], [10.22, 2.06, 11.6]], "Te": [[5.07, 13.27, 1.69], [5.58, 9.16, 1.95], [6.39, 4.74, 7.94], [13.93, 0.92, 10.7], [4.22, 12.66, 7.91], [1.84, 7.13, 12.18], [12.83, 6.52, 0.73], [1.04, 1.75, 6.51], [10.39, 3.72, 2.04], [10.56, 5.73, 9.92], [9.3, 13.37, 1.68]]}}, "density": {"method": "The volume that VASP's r²SCAN+rVV10 gave after the learned potential's quench.", "known_error": "It was about 4% under the measured density in 32 chalcogenide glasses and films.", "g_per_cm3": 5.34}, "thermal_conductivity": {"method": "Calculated by the harmonic theory of Allen and Feldman, in r²SCAN+rVV10 without spin, by our plane-wave PAW DFT code. That relaxed the cell's atoms again at its volume, to 0.003 eV/Å, and found its force constants by perturbation theory, at 300 eV and Γ. They were interpolated to 4×4×4 wavevectors. The long-ranged forces of the Born charges are left out in this cell, where the filled and empty levels at that k-point, which may be a defect's, lie within 0.5 eV, and the levels there are smeared by 0.05 eV. A mode's diffusivity sums its couplings to the others by the heat flux, and we gave that sum's delta function a Gaussian's standard deviation of 0.38 meV, which is four spacings of the lower half of the modes. The modes have Bose–Einstein statistics, and the structure is frozen at every temperature. Anharmonicity, the long free paths of sound waves, any electrons' heat and a film's interfaces are left out.", "known_error": "It usually reads low, and it failed its check on changes. For about 35 chalcogenide glasses and films at room temperature, it gave a median of about 0.75 of the measured value, and 0.6 to 1.15 for eight in ten. Most bulk selenides read about 0.7, as did Ge₂Sb₂Te₅, the best-measured film, while one laboratory's films and two Te-rich glasses mostly read high. It followed the changes among bulk Ge–Ga–Se glasses, but among like tellurides it did worse than assuming none. Other temperatures are unchecked, and many such glasses soften or crystallise below 600 K.", "at_300_k_w_per_m_k": 0.179, "along_x_y_and_z_at_300_k_w_per_m_k": [0.177, 0.199, 0.162], "by_temperature_w_per_m_k": {"100 K": 0.163, "150 K": 0.173, "200 K": 0.176, "250 K": 0.178, "300 K": 0.179, "400 K": 0.18, "500 K": 0.181, "600 K": 0.181}}, "run_times": ["r²SCAN+rVV10 relaxation, perturbation theory and Allen–Feldman sums in our DFT code (100 atoms): 992 s on 16 vCPUs (AMD EPYC)."]}